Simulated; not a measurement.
{"formula": "C30H40S8", "space_group": "P-1", "property": "relaxed structure and formation energy", "method": {"name": "r²SCAN+rVV10", "program": "dft", "known_error": "On molecular and organic crystals with hydrogen in our tests, none with a Hubbard U, it put 14 formation energies 0.1 eV per atom below their measured enthalpies, and made volumes 5% too small, on average. Its competing phases and elements may have used any of our builds. Put on one zero, their energies agreed within 0.13 meV per atom in nine of ten, but about one magnetic run in fifty ended in another state."}, "notes": ["The hull is built from a list of measured and predicted phases of these elements, in the same method. Most of those were relaxed by a learned potential and then loosely by DFT, which in a few left the potential's cell as it was.", "The formation energy leaves out zero-point energy, which matters with so much hydrogen.", "The cohesive energy is relative to free atoms, and not to free molecules.", "An organic compound can lie far above the hull and still keep, since its bonds change only over high barriers.", "The groups are judged by their atoms' distances, and leave out bonds to metals.", "A label such as C1 counts that element's sites, in the structure's order.", "The formation energy is relative to graphite, H₂ molecules and orthorhombic S₈.", "Our list of phases has no other structure of this formula, so none was compared."], "caution": "Some of these results are doubtful; see the notes after them.", "values": {"formation_energy_eV_per_atom": -0.058, "energy_above_hull_meV_per_atom": 107, "cohesive_energy_eV_per_atom": 4.54, "band_gap_eV": 1.77, "gap_is_direct": true, "least_direct_gap_eV": 1.77, "density_g_per_cm3": 1.4, "volume_Å3_per_atom": 10.02, "magnetic_order": "none", "covalent_groups_of_non_metals_per_formula_unit": {"C30H40S8": 1}, "dimensions_of_bonding": 0, "is_polar": false, "nearest_neighbours_Å": {"C–H": 1.08, "C–C": 1.35, "C–S": 1.72}, "neighbours": {"C1, C4, C8, C10 and C12": "2 C at 1.38 to 1.42 Å (110 to 126° apart) and 1 S at 1.72 to 1.76 Å", "C2 and C11": "3 H at 1.09 Å and 1 C at 1.52 Å", "C3, C5, C6 and C7": "2 H at 1.09 to 1.10 Å (106 to 107° apart) and 2 C at 1.51 to 1.52 Å (C–C–C 111 to 112°)", "C9 and C13": "2 H at 1.09 Å (108 to 109° apart), 1 C at 1.51 to 1.52 Å and 1 S at 1.81 to 1.83 Å (C–C–S 109 to 114°)", "C14": "1 H at 1.08 Å, 1 C at 1.38 Å and 1 S at 1.73 Å (C–C–S 114°)", "C15": "1 H at 1.09 Å and 2 C at 1.35 and 1.42 Å (C–C–C 126°)", "H1, H2, H3, H4, H5, H6, H7, H8, H9, H10, H11, H12, H13, H14, H15, H16, H17, H18, H19 and H20": "1 C at 1.08 to 1.10 Å", "S1, S2, S3 and S4": "2 C at 1.72 to 1.83 Å (91 to 101° apart)"}, "lowest_mixture_of_other_formulas": [{"formula": "CH4", "space_group": "I-43m", "share_of_atoms": 0.641, "formation_energy_eV_per_atom": -0.258, "structure_is_from": "the Materials Project"}, {"formula": "C", "share_of_atoms": 0.256}, {"formula": "S", "share_of_atoms": 0.103}], "energy_above_that_mixture_meV_per_atom": 107}, "structure": {"cell": {"a": 6.67, "b": 11.283, "c": 11.312, "alpha": 100.63, "beta": 104.96, "gamma": 101.19}, "sites": [["C", "2i", 0.0045, 0.3543, 0.1735], ["C", "2i", 0.0712, 0.0652, 0.7549], ["C", "2i", 0.0649, 0.2666, 0.533], ["C", "2i", 0.1174, 0.4788, 0.2047], ["C", "2i", 0.1459, 0.709, 0.5356], ["C", "2i", 0.1506, 0.9228, 0.2423], ["C", "2i", 0.161, 0.8911, 0.1074], ["C", "2i", 0.2146, 0.6699, 0.8951], ["C", "2i", 0.2453, 0.3851, 0.5831], ["C", "2i", 0.2691, 0.5611, 0.9179], ["C", "2i", 0.3261, 0.8282, 0.5876], ["C", "2i", 0.3372, 0.5012, 0.2745], ["C", "2i", 0.3766, 0.8696, 0.1034], ["C", "2i", 0.3849, 0.3912, 0.2926], ["C", "2i", 0.4754, 0.5521, 0.9856], ["H", "2i", 0.0783, 0.038, 0.6585], ["H", "2i", 0.0437, 0.2274, 0.6117], ["H", "2i", 0.033, 0.8076, 0.053], ["H", "2i", 0.1184, -0.0046, 0.804], ["H", "2i", 0.1073, 0.1969, 0.4692], ["H", "2i", 0.1238, 0.6665, 0.6126], ["H", "2i", 0.1303, 0.9665, 0.0622], ["H", "2i", 0.1913, 0.1538, 0.8023], ["H", "2i", 0.1884, 0.6411, 0.4699], ["H", "2i", 0.1937, 0.8499, 0.2884], ["H", "2i", 0.2038, 0.4549, 0.6469], ["H", "2i", 0.2715, 0.0093, 0.2965], ["H", "2i", 0.2788, 0.4235, 0.5062], ["H", "2i", 0.2957, 0.8925, 0.6617], ["H", "2i", 0.3424, 0.8755, 0.5132], ["H", "2i", 0.4008, 0.3605, 0.9859], ["H", "2i", 0.4191, 0.8005, 0.1549], ["H", "2i", 0.4808, 0.8097, 0.6275], ["H", "2i", 0.4622, 0.6214, 0.6586], ["H", "2i", 0.504, 0.9558, 0.145], ["S", "2i", 0.0474, 0.431, 0.8533], ["S", "2i", 0.1677, 0.2625, 0.227], ["S", "2i", 0.3947, 0.8183, 0.9444], ["S", "2i", 0.4863, 0.3508, 0.6714]], "relaxed_in": "r²SCAN+rVV10", "before_relaxation": {"source": "a measured one from the Crystallography Open Database", "space_group": "P-1", "cell": {"a": 6.68, "b": 11.517, "c": 11.524, "alpha": 99.11, "beta": 105.01, "gamma": 101.56}, "sites": [["C", "2i", 0.0042, 0.357, 0.1744], ["C", "2i", 0.0534, 0.0624, 0.7641], ["C", "2i", 0.0709, 0.2692, 0.5396], ["C", "2i", 0.1159, 0.4774, 0.2032], ["C", "2i", 0.1392, 0.7103, 0.531], ["C", "2i", 0.1646, 0.9225, 0.2286], ["C", "2i", 0.1675, 0.8848, 0.0972], ["C", "2i", 0.216, 0.6667, 0.8931], ["C", "2i", 0.2494, 0.386, 0.588], ["C", "2i", 0.2689, 0.5608, 0.9174], ["C", "2i", 0.3156, 0.8282, 0.581], ["C", "2i", 0.3361, 0.4993, 0.2729], ["C", "2i", 0.3818, 0.8636, 0.0915], ["C", "2i", 0.3829, 0.3926, 0.2932], ["C", "2i", 0.477, 0.5507, 0.9846], ["H", "2i", 0.046, 0.0356, 0.6777], ["H", "2i", 0.0506, 0.2337, 0.6099], ["H", "2i", 0.0537, 0.8092, 0.0553], ["H", "2i", 0.0939, 0.0016, 0.8098], ["H", "2i", 0.114, 0.21, 0.4851], ["H", "2i", 0.1185, 0.6736, 0.6005], ["H", "2i", 0.1362, 0.9489, 0.0526], ["H", "2i", 0.1605, 0.1403, 0.8], ["H", "2i", 0.1839, 0.6524, 0.4761], ["H", "2i", 0.2041, 0.8605, 0.2743], ["H", "2i", 0.2054, 0.447, 0.64], ["H", "2i", 0.2735, 0.0004, 0.269], ["H", "2i", 0.2771, 0.4195, 0.5181], ["H", "2i", 0.28, 0.882, 0.6431], ["H", "2i", 0.3285, 0.8683, 0.5133], ["H", "2i", 0.4085, 0.3779, 0.9909], ["H", "2i", 0.4152, 0.8026, 0.1401], ["H", "2i", 0.4518, 0.81, 0.6186], ["H", "2i", 0.4787, 0.6119, 0.6624], ["H", "2i", 0.4937, 0.9404, 0.1313], ["S", "2i", 0.0489, 0.4342, 0.8561], ["S", "2i", 0.1673, 0.2667, 0.2304], ["S", "2i", 0.3966, 0.8117, 0.9368], ["S", "2i", 0.4901, 0.3552, 0.6774]]}}, "measured": ["Measured at 100 K: a = 6.680 Å, b = 11.517 Å, c = 11.524 Å, α = 99.11°, β = 105.01° and γ = 101.56° (Schneider et al., Macromolecules, 2013; COD 1513095). The relaxed volume is 4.4% smaller. In the measured cell, the relaxed fractional coordinates put every atom but H within 0.21 Å of its measured place, and every H within 0.35 Å. A measured place of H is often rough, above all where it was found with X-rays, which hardly see H and put it too near the atom that it is bonded to."], "notes_on_the_results": {"notes": ["DFT reaches this structure both by itself and after a learned potential has taken the relaxation's first steps. No distortion of lower symmetry was looked for, except any that an order of spins or orbitals brings, so the crystal may be unstable against one.", "The strongest bonds, judged by their lengths, form separate C₃₀H₄₀S₈ groups, and the shortest contact between those is H–H at 2.20 Å. Between atoms other than H it is C–C at 3.48 Å.", "No moments survive from a start with parallel spins.", "The band gap is direct, at Γ.", "In our tests on crystals of molecules, so narrow a gap in r²SCAN+rVV10 was typically 25 to 40% narrower than HSE06's, which may itself be too narrow."]}, "run_times": {"relaxation_and_ground_state": ["The learned potential PET-MAD, first guess at the structure, which DFT may not use (78 atoms): 34 s on 4 vCPUs (AMD EPYC).", "r²SCAN+rVV10 single point, 2 runs (78 atoms, 12 k-points, spin-polarised): 23 to 40 s each on 16 vCPUs (Intel Xeon).", "r²SCAN+rVV10 relaxation, 4 runs (78 atoms): from 22 s (12 k-points, 2 steps) to 64 s (60 k-points, 2 steps) on 16 vCPUs (Intel Xeon), summing to 3.3 min.", "r²SCAN+rVV10 single point with band energies, 2 runs (78 atoms, 12 k-points): 15 s (bands at 7 k-points) and 48 s (bands at 82 k-points) on 16 vCPUs (Intel Xeon).", "Together these used 89 vCPU-minutes."]}}